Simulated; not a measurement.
{"formula": "Nd4N2Se3", "space_group": "C2/c", "property": "electric field gradients and quadrupole couplings", "method": {"name": "r²SCAN", "program": "our DFT code", "known_error": "In our tests on 74 crystals, 83 quadrupole couplings of various elements lay typically 10% from the measured ones, and within 25% four times in five, though small ones can be far off."}, "notes": ["The gradients are for atoms at rest. Vzz is the tensor's principal value of largest size. A coupling is the size of eQVzz/h, for the isotope's tabulated quadrupole moment Q (Stone, IAEA, INDC(NDS)-0833, 2021). A site's number counts its element's sites in the structure's order.", "Any hyperfine field from the 4f moments of Nd is left out.", "The remaining notes are on the crystal's structure and ground state.", "Nd is calculated as trivalent, with its 4f electrons held in the core, so their moment and levels are left out. Its PAW file is pslibrary's, regenerated with an added f projector that was set by agreement with VASP.", "The gap in r²SCAN is typically 20 to 30% too narrow, by our tests."], "structure": {"cell": {"a": 13.135, "b": 10.214, "c": 6.48, "beta": 90.13}, "sites": [["Nd", "8f", 0.1264, 0.1838, 0.4707], ["Nd", "8f", 0.165, 0.4206, 0.9279], ["N", "8f", 0.2057, 0.3763, 0.5849], ["Se", "4e", 0, 0.4038, 0.25], ["Se", "8f", 0.1154, 0.1314, 0.9644]], "relaxed_in": "r²SCAN", "starting_structure": "a measured one from the Crystallography Open Database"}, "values": {"sites": {"Nd1": {"Vzz_1e21_V_per_m2": null}, "Nd2": {"Vzz_1e21_V_per_m2": null}, "N": {"Vzz_1e21_V_per_m2": 0.9, "asymmetry": 0.32, "Vzz_axis": "at 70° to its shortest bond (to Nd)", "isotope": "14N", "quadrupole_coupling_size_MHz": 0.444, "highest_NQR_line_MHz": 0.369}, "Se1": {"Vzz_1e21_V_per_m2": 4.49, "asymmetry": 0.79}, "Se2": {"Vzz_1e21_V_per_m2": 5.32, "asymmetry": 0.64}}}, "ground_state": {"method": "r²SCAN", "program": "our DFT code", "energy_above_hull_meV_per_atom": 0, "magnetic_order_without_4f_moments": "none"}, "notes_on_the_results": {"notes": ["In 10²¹ V/m², Vzz comes out as +18.4 (asymmetry 0.49) at Nd1 and −22.3 (asymmetry 0.47) at Nd2. That isn't given as a value, since the 4f electrons are frozen as a round shell, which leaves out their own gradient.", "By Löwdin's projections, N's p orbital along the axis of Vzz holds 1.38 electrons, and the two across it 1.40 each on average. These counts move charge from anions to cations, so they compare only between sites with like neighbours, and to about 0.03 electron. In our tests an imbalance of under 0.2 electron followed the gradient poorly."]}, "run_times": {"this_property": ["Our DFT code, r²SCAN single point with electric field gradients (18 atoms, 90 k-points): 10 s on 16 vCPUs (AMD EPYC).", "Our DFT code, r²SCAN single point (18 atoms, 90 k-points): 22 s on 16 vCPUs (AMD EPYC).", "Together these used 8.5 vCPU-minutes."]}}